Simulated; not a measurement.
{"formula": "MgZnSe2", "space_group": "P3m1", "property": "point defect", "of": {"defect": "interstitial Mg"}, "method": {"name": "r²SCAN+rVV10 supercell at one k-point, searched from several starting structures in PBEsol, corrected for its size, and set against HSE06's band edges", "program": "VASP 6.6.1, with our DFT code for the band edges and the permittivity, and pydefect 0.10.1 for the correction"}, "notes": ["Charges from +2 to 0 were calculated, in a supercell of 48 atoms whose images lie 10.6 Å apart. There, at one mean-value k-point, away from Γ, VASP relaxed seven defect structures with PBEsol, and then, with r²SCAN+rVV10, the best at each charge that the defect held. A relaxation stops, often at its first step in the second functional, once it is predicted to gain under 4 meV more in the first or 8 meV in the second, and that gain is counted. One that runs out of steps may have up to 50 meV left. The size correction (after Kumagai and Oba) uses a static permittivity of 8.0 to 8.1 by axis.", "Only its likeliest places were calculated, so a lower one may have been missed. Only the nearest neighbours are listed, so longer bonds may be left out. HSE06 often makes so wide a gap too narrow, by a few tenths of an eV or, in the widest, by over 2 eV, so levels may lie further from one edge or both than is given, and one just inside the true gap may be missed. The edges' error also passes into the formation energies of charged states, and of those with a shallow or localised carrier.", "The remaining notes are on the crystal's structure and ground state.", "The gap in r²SCAN+rVV10 is typically 20 to 30% too narrow, by our tests."], "caution": "Some of these results are doubtful; see the notes after them.", "structure": {"cell": {"a": 4.086, "c": 6.706}, "sites": [["Mg", "1a", 0, 0, 0], ["Zn", "1b", "1/3", "2/3", 0.4989], ["Se", "1a", 0, 0, 0.6157], ["Se", "1b", "1/3", "2/3", 0.1341]], "relaxed_in": "r²SCAN+rVV10", "starting_structure": "a calculated one from the Open Quantum Materials Database"}, "values": {"host_band_gap_eV": 2.77, "stable_charges": [2, 1, 0], "further_charges_may_be_stable": true, "transition_levels": [{"charges": "+2/+1", "above_valence_band_eV": 2.63, "below_conduction_band_eV": 0.14, "kind": "shallow donor"}, {"charges": "+1/0", "above_valence_band_eV": 2.74, "below_conduction_band_eV": 0.03, "kind": "shallow donor"}], "formation_energy_with_fermi_level_at_valence_band_top_eV": {"+2": -1.72, "+1": 0.91, "0": 3.65}, "formation_energy_with_fermi_level_in_mid_gap_eV": 1.05, "growth_for_these_energies": {"favours_the_defect": "most", "chemical_potentials_from_elements_at_0_K_eV": {"Mg": -1.29}, "in_equilibrium_with": ["the phases into which the crystal would decompose, in its place", "elemental Zn", "solid MgSe from the Materials Project", "solid ZnSe from the Materials Project"]}, "opposite_growth": {"chemical_potentials_from_elements_at_0_K_eV": {"Mg": -2.88}, "in_equilibrium_with": ["the phases into which the crystal would decompose, in its place", "solid MgSe from the Materials Project", "solid MgSe₂ from the Materials Project"], "adds_to_formation_energy_eV": 1.59}}, "ground_state": {"method": "r²SCAN+rVV10", "program": "our DFT code", "energy_above_hull_meV_per_atom": 33, "magnetic_order": "none"}, "notes_on_the_results": {"notes": ["Aligned by the mean electrostatic potential, HSE06's valence-band top lies 0.33 eV below r²SCAN+rVV10's, and its conduction-band bottom 0.21 eV above r²SCAN+rVV10's, whose gap is 2.23 eV with the supercell's settings. Unless it is said below, a deep level stays put while those edges move, so its depth changes by that edge's shift.", "The level (+2/+1) is shallow: no deeper state of its electron was found by a search that began in PBEsol, and a hydrogen-like model with a calculated band mass of 0.17 free-electron masses binds it by roughly 0.14 eV. The level (+1/0) is shallow: no deeper state of its electron was found by a search that began in PBEsol, and a hydrogen-like model with a calculated band mass of 0.17 free-electron masses binds it by roughly 0.035 eV.", "At a charge of +2, it has 6 Se at 2.67 to 2.90 Å and 3 Zn at 2.83 Å.", "At a charge of 0 it or the atoms near it can rearrange, but the best such structure that was found misses being stable by 0.44 eV where it comes nearest: it has 3 Se at 2.58 Å, 3 Mg at 2.86 Å and 3 Zn at 2.94 Å.", "These energies put the crystal 33 meV per atom above its competing phases of other formulas, so it is taken as level with them, which narrows the chemical potentials' range or fixes them. From its element at 0 K, whatever else that would form, it costs 1.29 eV less.", "No run was made at a negative charge, since the search stops where PBEsol shows no level of the defect's own for more electrons, so such a state isn't ruled out.", "With the Fermi level less than 0.86 eV above the valence-band top its energy is below zero, so it would form until it had pushed the Fermi level back.", "The remaining notes are on the crystal's structure and ground state.", "Another structure of this formula, one from Alexandria in space group Pna2_1, lies 9 meV per atom below the crystal."], "on_the_method": {"known_error": "This sort of defect wasn't checked systematically, but donors' levels deeper than 0.1 eV were 0.4 eV from measured ones on average, and anion vacancies' 0.6 eV; formation energies were 0.5 eV off for Schottky and Frenkel pairs, nearly all in halides, and a like calculation of neutral oxygen vacancies was 0.8 eV off."}}, "run_times": {"this_property": ["Our DFT code, r²SCAN single point, 2 runs (4 atoms): 5 s (450 k-points) and 6 s (144 k-points) on 4 vCPUs (AMD EPYC).", "Our DFT code, r²SCAN single point with band energies, 2 runs (4 atoms, 144 k-points): 4 s (bands at 4 k-points) and 6 s (bands at 82 k-points) on 4 vCPUs (AMD EPYC).", "Our DFT code, HSE06 single point (4 atoms, 144 k-points): 14 s on 16 vCPUs (AMD EPYC).", "Our DFT code, r²SCAN single point with band energies (4 atoms, 240 k-points, bands at 4 k-points): 7 s on 4 vCPUs (AMD EPYC).", "Our DFT code, r²SCAN DFPT Γ-point phonons, permittivity and Born charges with their ground state (4 atoms, 196 k-points, further k-points of its own for the field's response): 58 s on 4 vCPUs (AMD EPYC).", "pydefect, finite-size charge corrections, 7 runs: 2 to 3 s each on 4 vCPUs (AMD EPYC), summing to 16 s.", "Its runs, timed or not, include those on the perfect crystal, and any on an element, but not those behind its hull of competing phases."]}}